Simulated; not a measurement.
{"material": "amorphous HfO₂", "defect": "holes trapped by the film itself, singly and as a closed-shell pair", "method": "These results are calculated by density functional theory, in the hybrid HSE06 unless a key names another functional. The film is modelled by 6 periodic cells, with no surface, which were chosen from 12 for a low energy and a wide gap. First the learned potential PET-MAD-S 1.6 quenched them from the melt at about 70 K/ps, with springs to keep hot anions from pairing. r²SCAN then aged each by keeping whichever of over 100 local disturbances lowered it, and r²SCAN+rVV10 relaxed it to zero stress. Plain r²SCAN then relaxed its atoms once more. Each site is one cell, with the deepest trap that was found in it at each charge. A pair can lie elsewhere than a single carrier, or switch several bonds, so U needn't be one trap's. Our plane-wave PAW DFT code relaxed each charge at fixed volume and spin, first in r²SCAN (500 eV) from distorted starts and from the neighbouring charges' structures, and then in HSE06 (450 eV) from the best of those, at Γ. Spin–orbit coupling and zero-point motion are left out. Charged cells have Kumagai and Oba's correction, and vertical levels that of Gake et al., both in our own code, with the film's dielectric constants from perturbation theory in r²SCAN, at Γ in one to three of its cells.", "known_error": "In our tests, mostly on vacancies, H and main-group guests in oxides and nitrides, a site's thermodynamic level in HSE06 moved by 0.05 eV in VASP at the same structures (root mean square), by 0.2 in a cell four times as large, and by 0.2 with 60% more starts, which moved a mean of six sites by 0.1. Most hardly moved, and a few by 1 eV or more. Those starts moved HSE06's vertical levels by 0.4 eV, and formation energies in both HSE06 and r²SCAN by 0.2, apart from two sites in Si₃N₄. Where we compared them, HSE06's gaps of such cells lay from about 1.5 eV under measured ones (SiO₂ and AlN) to about 1 over (Nb₂O₅), so whether a level near an edge is in a real film's gap isn't settled.", "check_against_measurements": "In HSE06, eleven vertical levels in amorphous oxides were 0.9 eV from measured absorption, photoemission and detrapping energies (root mean square), which misses our bar of 0.6, though an absorption also has the attraction that these leave out. The error in a change was 1.2 eV, against 2.1 for predicting none. HSE06's thermodynamic levels in two silicate glasses failed against redox potentials in melts: under 80% of pairs were in order, and changes were worse than predicting none. A melt compensates each charge and these cells don't, and the errors follow the defect's charge, by about 1 eV for each unit.", "definitions": "A level is the Fermi level at which two relaxed charges are equal in energy, whatever barrier lies between them. A vertical level keeps the atoms of its first charge, and has no attraction between electron and hole. Each method's edges are its own highest filled and lowest empty levels of the same cell with nothing added. They can be tail states, and they and the film's own traps can lie on the miscoordinated atoms that a fast quench leaves. U is the level at which a charge gains an electron less that at which it loses one. A carrier counts as spread if under about half of it lies in a sphere of 15 atoms' volume. So small a cell can't hold a shallow, hydrogen-like state. A state with no unpaired electron is spin-restricted. Each method has its own state of each charge, which is the lowest that it found, except that one with a spread carrier has to be 0.7 eV lower to count. Charges that weren't tried can be lower, as the film itself can trap further carriers. A bond is any contact within 0.45 Å of the covalent radii's sum that no third atom bridges at over 80°. An atom's spin or share is that in its Voronoi cell.", "charges_tried": ["+2", "+1", "0"], "site": "6 of 6", "the_host_cells_atoms_by_number_of_bonds_in_r2scan": {"Hf": {"5": 1, "6": 12, "7": 19, "8": 4}, "O": {"2": 3, "3": 42, "4": 25, "5": 2}}, "structure_before_relaxing_made_from_the_r2scan_host": {"lattice_angstrom": [[11.318, 0.218, -0.187], [0.216, 10.967, -0.018], [-0.187, -0.018, 10.689]], "positions_angstrom": {"Hf1": [10.1, 7.27, 6.88], "Hf2": [10.08, 7.34, -0.16], "Hf3": [4.22, 4.71, 1.27], "Hf4": [3.18, 8.56, 7.41], "Hf5": [4.3, 5.72, 5.97], "Hf6": [0.74, 1.91, 9.26], "Hf7": [3.31, 7.65, 10.53], "Hf8": [9.92, 6.94, 3.65], "Hf9": [4.31, 1.42, 3.61], "Hf10": [8.03, 4.73, 6.18], "Hf11": [7.99, 10.23, 10.1], "Hf12": [1.18, 5.61, 9.34], "Hf13": [7.8, 1.91, 4.42], "Hf14": [5.63, 3.45, 8.88], "Hf15": [8.94, 9.8, 5.06], "Hf16": [10.22, 3.78, 3.94], "Hf17": [-0.33, 9.79, 8.67], "Hf18": [8.78, 4.35, 9.51], "Hf19": [6.71, 10.39, 2.45], "Hf20": [6.57, 7.14, 8.35], "Hf21": [2.04, 3.28, 3.38], "Hf22": [1.45, 6.5, 2.17], "Hf23": [1.15, 5.49, 5.66], "Hf24": [7.9, 4.55, 2.11], "Hf25": [3.75, 8.6, 3.21], "Hf26": [6.62, 7.55, 4.53], "Hf27": [10.22, 2.08, 1.03], "Hf28": [1.9, 0.21, 1.03], "Hf29": [3.78, 1.9, 6.77], "Hf30": [4.54, -0.04, 9.56], "Hf31": [0.54, 1.5, 5.99], "Hf32": [6.94, 7.34, 1.05], "Hf33": [6.18, 10.42, 6.59], "Hf34": [1.08, 9.06, 5.13], "Hf35": [10.05, 9.96, 1.89], "Hf36": [8.76, 1.84, 7.6], "O37": [9.69, 5.17, 2.56], "O38": [3.11, 9.21, 5.15], "O39": [9.78, 5.43, 5.28], "O40": [1.72, 8.12, 3.36], "O41": [7.88, 0.41, 6.14], "O42": [3.01, 9.28, 1.21], "O43": [3.91, 9.16, 9.28], "O44": [-0.02, 0.03, 1.91], "O45": [1.46, 3.71, 9.03], "O46": [4.67, 6.93, 7.61], "O47": [5.22, 1.12, 5.49], "O48": [6.82, 5.11, 8.75], "O49": [8.09, 9.11, 1.48], "O50": [5.84, 8.35, 2.53], "O51": [0.67, 3.43, 5.29], "O52": [7.43, 2.56, 8.99], "O53": [6.85, 9.63, 4.55], "O54": [2.89, 4.73, 4.82], "O55": [10.83, 1.2, 7.48], "O56": [6.56, 8.44, 6.69], "O57": [8.64, 3.49, 0.59], "O58": [6.64, 10.46, 8.54], "O59": [4.18, 3.32, 2.84], "O60": [8.41, 6.46, 7.53], "O61": [6.31, 1.42, 3.07], "O62": [10.65, 7.96, 8.67], "O63": [4.65, 7.15, 4.48], "O64": [10.56, 7.67, 1.81], "O65": [8.84, 0.55, 0.82], "O66": [4.28, 10.51, 7.26], "O67": [7.81, 4.04, 4.18], "O68": [8.43, 6.07, 0.42], "O69": [6.09, 5.48, 1.71], "O70": [6.28, 10.68, 0.41], "O71": [13.85, 1.58, 2.38], "O72": [8.97, 2.56, 2.78], "O73": [8.68, 7.77, 5.19], "O74": [9.27, 3.87, 7.57], "O75": [4.69, 10.48, 3.01], "O76": [0.48, 5.53, 3.71], "O77": [0.31, 5.68, 7.47], "O78": [3.1, 5.57, 10.33], "O79": [8.67, 10.98, 3.39], "O80": [-0.68, 5.29, -0.74], "O81": [1.95, 1.55, 7.47], "O82": [4.43, 3.86, 7.11], "O83": [10.03, 2.55, 9.59], "O84": [2.17, 4.61, 1.87], "O85": [4.95, 3.51, 10.67], "O86": [4.87, 1.65, 8.45], "O87": [10.4, 9.15, 3.78], "O88": [9.76, 2.22, 5.3], "O89": [2.78, 1.97, 4.98], "O90": [3.51, 6.84, 1.9], "O91": [2.57, 6.8, 6.28], "O92": [0.65, 10.94, 4.84], "O93": [10.21, 9.42, -0.15], "O94": [1.0, 6.91, 0.3], "O95": [5.38, 7.29, 10.3], "O96": [8.98, 0.03, 8.69], "O97": [7.32, 2.83, 6.29], "O98": [11.37, 7.46, 5.24], "O99": [12.01, 2.19, 11.05], "O100": [2.2, 7.41, 8.86], "O101": [10.13, 9.39, 6.61], "O102": [0.15, 2.76, 2.81], "O103": [7.8, 8.15, 9.74], "O104": [3.03, 0.9, 10.38], "O105": [7.86, 6.76, 3.06], "O106": [1.33, 9.34, 7.2], "O107": [0.72, -0.22, 9.83], "O108": [6.39, 5.84, 5.77]}}, "gap_in_hse06_ev": 5.61, "gap_in_r2scan_ev": 4.49, "levels": [{"charges": "+2/+1", "above_valence_edge_in_hse06_ev": 1.93, "below_conduction_edge_in_hse06_ev": 3.68, "above_valence_edge_in_r2scan_ev": 0.96}, {"charges": "+1/0", "above_valence_edge_in_hse06_ev": 0.98, "below_conduction_edge_in_hse06_ev": 4.63, "above_valence_edge_in_r2scan_ev": 0.37}, {"charges": "+2/0", "above_valence_edge_in_hse06_ev": 1.46, "below_conduction_edge_in_hse06_ev": 4.15, "above_valence_edge_in_r2scan_ev": 0.66}], "vertical_levels": [{"from_charge": "+1", "to_charge": "0", "above_valence_edge_in_hse06_ev": 3.05, "below_conduction_edge_in_hse06_ev": 2.56}], "u_by_charge_in_hse06_ev": {"+1": -0.95}, "states_in_hse06": [{"charge": "+2", "unpaired_electrons": 0, "carriers": "bound", "lowest_of_the_charges_tried_at_fermi_levels": "below 1.46 eV", "correction_included_in_hse06_ev": 0.36, "new_bonds_between_anions": ["O83–O99 at 1.47 Å"], "trapped_pairs": [{"what": "two holes, in a new bond", "mainly_on": [{"atom": "O83", "bonds": "O at 1.47, Hf at 2.17, Hf at 2.19, Hf at 2.71 Å"}, {"atom": "O99", "bonds": "O at 1.47, Hf at 2.13, Hf at 2.17, Hf at 2.83 Å"}]}], "unpaired_electrons_tried_in_either_method": [0], "starts": {"HSE06": 2, "r²SCAN": 12}, "largest_force_ev_per_angstrom": 0.025, "relaxed_positions_of_atoms_that_moved_over_0.15_angstrom": {"Hf2": [10.23, 7.34, -0.13], "Hf5": [4.37, 5.8, 6.08], "Hf6": [1.16, 1.78, 9.11], "Hf14": [5.73, 3.36, 8.96], "Hf18": [8.76, 4.49, 9.46], "Hf23": [1.2, 5.4, 5.8], "Hf27": [10.1, 2.08, 1.18], "Hf29": [3.73, 2.44, 6.55], "Hf30": [4.46, 0.0, 9.41], "O43": [3.67, 9.25, 9.41], "O45": [1.65, 3.66, 8.83], "O46": [4.71, 7.09, 7.61], "O47": [5.05, 1.27, 5.51], "O52": [7.59, 2.55, 9.0], "O54": [3.0, 4.34, 5.41], "O56": [6.72, 8.55, 6.75], "O57": [8.76, 3.59, 0.54], "O58": [6.61, 10.7, 8.52], "O60": [8.5, 6.37, 7.65], "O66": [4.34, 10.26, 7.34], "O71": [13.82, 1.67, 2.13], "O76": [0.74, 5.33, 3.78], "O81": [2.09, 1.51, 7.3], "O82": [4.73, 4.11, 7.28], "O83": [10.57, 2.52, 9.85], "O85": [4.98, 3.38, 10.74], "O86": [4.66, 1.75, 8.27], "O89": [2.62, 1.84, 4.83], "O99": [11.66, 2.67, 10.82], "O103": [7.67, 8.25, 9.7], "O104": [2.82, 0.98, 10.2], "O108": [6.48, 5.94, 5.88]}}, {"charge": "+1", "unpaired_electrons": 1, "carriers": "bound", "correction_included_in_hse06_ev": 0.08, "atoms_with_most_spin": [{"atom": "O99", "spin": 0.58, "bonds": "Hf at 2.08, Hf at 2.13, Hf at 2.38 Å"}, {"atom": "O83", "spin": 0.37, "bonds": "Hf at 2.13, Hf at 2.25, Hf at 2.31, Hf at 2.75 Å"}], "other_minima": [{"uncorrected_energy_over_this_in_hse06_ev": 0.24, "unpaired_electrons": 1}, {"uncorrected_energy_over_this_in_hse06_ev": 0.34, "unpaired_electrons": 1}], "unpaired_electrons_tried_in_either_method": [1], "starts": {"HSE06": 6, "r²SCAN": 8}, "largest_force_ev_per_angstrom": 0.04, "relaxed_positions_of_atoms_that_moved_over_0.15_angstrom": {"Hf6": [1.01, 1.82, 9.18], "Hf14": [5.74, 3.37, 8.95], "Hf29": [3.71, 2.43, 6.59], "Hf30": [4.45, 0.02, 9.42], "O43": [3.71, 9.23, 9.39], "O45": [1.59, 3.68, 8.9], "O47": [5.04, 1.26, 5.54], "O54": [2.99, 4.35, 5.39], "O56": [6.7, 8.53, 6.75], "O58": [6.6, 10.67, 8.53], "O66": [4.33, 10.28, 7.32], "O71": [13.85, 1.66, 2.18], "O76": [0.71, 5.37, 3.77], "O81": [2.06, 1.59, 7.35], "O82": [4.71, 4.11, 7.29], "O83": [10.26, 2.55, 9.71], "O86": [4.68, 1.75, 8.28], "O89": [2.62, 1.84, 4.86], "O99": [11.93, 2.4, 11.0], "O104": [2.81, 0.97, 10.18]}}, {"charge": "0", "unpaired_electrons": 0, "lowest_of_the_charges_tried_at_fermi_levels": "above 1.46 eV", "unpaired_electrons_tried_in_either_method": [0], "starts": {"HSE06": 2, "r²SCAN": 4}, "largest_force_ev_per_angstrom": 0.012}]}